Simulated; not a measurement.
{"formula": "Bi2ZnF12", "space_group": "P-1", "property": "surface energy and band edges", "of": {"face": "(0 1 1)", "termination": "F, with F at 0.67 Å and F at 1.53 Å beneath it as cut"}, "method": {"name": "r²SCAN+rVV10 on a slab, with HSE06 for the band edges that are marked so", "program": "dft", "known_error": "In our tests on ten faces, ionisation energies were on average 0.4 eV off in HSE06 and 0.8 in r²SCAN, and up to 1.1 and 1.7 too low (MgO), and seven faces' affinities 0.3 and 0.4 eV off on average, and up to 0.9 and 1.2; the surface energy is untested."}, "notes": ["The band edges are the crystal's own, and leave out the face's states in the gap.", "Layers, chains or molecules can stay where the learned potential left them, with forces under the limit, so the outer atoms' moves are unsure.", "The cut isn't flat, but goes round some atoms.", "The cut breaks 4.7 Zn–F (2.01 Å) bonds per nm², for the two new faces together.", "The slab is bare and stoichiometric. A learned potential (PET-OMat) chose its cut and starting positions, from which r²SCAN+rVV10 relaxed it, with its middle held. A reconstruction may have been missed.", "The remaining notes are on the crystal's structure and ground state.", "The gap of a halide in r²SCAN+rVV10 is typically 25 to 35% too narrow, by our tests."], "values": {"surface_energy_J_per_m2": 0.36, "ionisation_energy_eV": 11.13, "electron_affinity_eV": 8.38, "ionisation_energy_hse06_eV": 12.45, "electron_affinity_hse06_eV": 8.14, "gap_at_face_eV": 2.36, "filled_surface_states_above_valence_top_eV": 0.4, "tensile_surface_stress_averaged_over_directions_N_per_m": 0.3, "outer_atoms_move_out_from_slab_middle_A": {"F": 0.09}}, "structure": {"cell": {"a": 4.99, "b": 5.457, "c": 8.587, "alpha": 74.2, "beta": 89.67, "gamma": 63.41}, "sites": [["Bi", "2i", 0.2636, 0.518, 0.7262], ["Zn", "1a", 0, 0, 0], ["F", "2i", 0.0074, 0.2577, 0.127], ["F", "2i", 0.0521, 0.2469, 0.4632], ["F", "2i", 0.0594, 0.2593, 0.8004], ["F", "2i", 0.4497, 0.7513, 0.0583], ["F", "2i", 0.4444, 0.7496, 0.38], ["F", "2i", 0.4662, 0.7589, 0.7134]], "relaxed_in": "r²SCAN+rVV10", "starting_structure": "a guess, made by putting other elements into another crystal's structure, and relaxing or resizing it with learned potentials", "slab": {"atoms": 75, "thickness_A": 23.5, "surface_cell": {"a": 4.99, "b": 8.83, "gamma": 74.3}}}, "ground_state": {"method": "r²SCAN+rVV10", "program": "dft", "energy_above_hull_meV_per_atom": 0, "magnetic_order": "none"}, "notes_on_the_results": {"notes": ["The values leave out spin–orbit coupling, which takes the crystal's gap from 2.75 to 2.78 eV, and can move both band edges."]}, "run_times": {"this_property": ["The learned potential PET-OMat, first guess at the structure, which DFT may not use (15 atoms): 10 s on 4 vCPUs (AMD EPYC).", "The learned potential PET-OMat, screening and relaxations of candidate slabs, 3 runs (at most 128 atoms): from 2.6 min (1 face) to 9.6 min (13 faces) on 16 vCPUs (AMD EPYC), summing to 16 min.", "r²SCAN+rVV10 relaxation in a fixed cell, 6 runs (cell with vacuum): from 14 s (30 atoms, 12 k-points, 4 steps) to 1.7 min (45 atoms, 8 k-points, 18 steps) on 16 vCPUs, summing to 4.0 min.", "r²SCAN+rVV10 single point, 11 runs: from 6 s (15 atoms, 90 k-points) to 34 s (75 atoms, 15 k-points, cell with vacuum) on 16 vCPUs, summing to 3.2 min.", "r²SCAN+rVV10 single point (15 atoms, 60 k-points): 12 s on 4 vCPUs (AMD EPYC).", "r²SCAN+rVV10 single point with band energies, 3 runs (cell with vacuum): from 35 s (45 atoms, 20 k-points, bands at 38 k-points) to 71 s (75 atoms, 15 k-points, bands at 29 k-points) on 16 vCPUs (AMD EPYC), summing to 2.8 min.", "r²SCAN+rVV10 single point with band energies, 2 runs (15 atoms, bands at 1 k-point): 13 s (48 k-points) and 14 s (60 k-points) on 4 vCPUs (AMD EPYC).", "HSE06 single point with band energies (15 atoms, 60 k-points, bands at 3 k-points): 26 s on 16 vCPUs (AMD EPYC).", "HSE06 single point, 3 runs (cell with vacuum): from 28 s (30 atoms, 9 k-points) to 75 s (45 atoms, 6 k-points) on 16 vCPUs (AMD EPYC), summing to 2.7 min.", "Together these used 7.8 vCPU-hours.", "These runs were for 3 cuts of its faces together."]}}